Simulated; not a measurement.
{"formula": "Ta6Mo", "space_group": "I4/mmm", "property": "optical response and colour of a metal", "method": {"name": "r²SCAN", "program": "dft", "known_error": "In our tests on 21 metals, its reflectance near 633 nm missed the measured one by 4 percentage points in the median, but by 19 to 28 in copper, TiN and AuAl₂, and in an earlier test by 38 in VN."}, "notes": ["The spectrum is that of independent particles, without local fields or spin–orbit coupling. The free electrons' damping isn't calculated, but taken as 0.1 eV. The transitions between bands are smeared by 0.1 eV, and their lifetimes, which would smooth peaks and dips, are left out.", "A reflectance is a flat surface's at normal incidence, and the colour is that of its mirror reflection in daylight. They and ε are means over polarisations. The film is free-standing and has that mean ε, and the sunlight is AM1.5G. The sphere is far smaller than the wavelength, and a value for a range is a mean over photon energy. The dip is the lowest clear local minimum from 390 to 750 nm, and its place is only rough.", "The lowest plasmon is taken as the first energy at which ε₁ rises through zero with an ε₂ under 2, or under 5 if that zero is sharp. The strongest peak of energy loss can lie far higher. Over 8 eV ε₁ often grazes zero, so the plasmon can be many eV wide, and another zero could have counted. Its energy hasn't been tested against measurement."], "structure": {"cell": {"a": 3.267, "c": 23.147}, "sites": [["Ta", "4e", 0, 0, 0.1419], ["Ta", "4e", 0, 0, 0.286], ["Ta", "4e", 0, 0, 0.4324], ["Mo", "2a", 0, 0, 0]], "relaxed_in": "r²SCAN", "starting_structure": "a calculated one from the Alexandria database"}, "values": {"unscreened_plasma_energy_of_free_electrons_eV": 7.48, "least_unscreened_plasma_energy_over_polarisations_eV": 6.39, "polarisation_of_plasmon_and_onset": "across c", "lowest_plasmon_eV": 22.5, "interband_onset_eV": null, "reflectance_percent": {"450 nm": 47, "550 nm": 45, "633 nm": 47, "650 nm": 48}, "permittivity_at_633_nm": {"ε1": -0.75, "ε2": 12}, "dip_in_reflectance": {"wavelength_nm": 580, "reflectance_percent": 45}, "interband_ε2": {"0.5 eV": 58, "0.75 eV": 26, "1 eV": 12, "1.25 eV": 9.1, "1.5 eV": 9.7, "2 eV": 12, "3 eV": 17, "5 eV": 16}, "plasmonic_quality_−ε1/ε2_at_633_nm": 0.06, "colour_CIELAB": {"L*": 73, "a*": 1, "b*": -1, "C*": 2}, "sunlight_absorbed_by_an_opaque_piece_percent": 34, "daylight_through_a_10_nm_film_percent": 31, "width_of_hyperbolic_range_eV": 0.0, "absorption_of_a_small_sphere_in_water_um2_per_um3": {"400 to 700 nm": 15, "700 to 1350 nm": 5.5}, "mean_interband_ε2_from_800_to_2500_nm": 19}, "ground_state": {"method": "r²SCAN", "program": "dft", "energy_above_hull_meV_per_atom": 16, "magnetic_order": "none"}, "notes_on_the_results": {"notes": ["The free electrons' plasma energy is 7.48 eV (8.0 across c and 6.4 along c). The plasmon is given for light polarised across c, where the crystal conducts best. That polarisation's ε₁ first rises through zero at 2.00 eV, but with an ε₂ of 12 that is too damped to count as a plasmon. The lowest zero that is sharp, or has little loss, is the plasmon at 22.50 eV.", "Up to 8 eV, the mean ε₂ of the transitions between bands has local peaks of 17 at 3.1 eV and 19 at 5.7 eV. For light polarised across c, the ε₂ of the transitions between bands is already over 1 at 0.3 eV, the lowest energy that is looked at, so no onset is given. A clear window, in which it stays under 1 just above the plasmon, is looked for only where the plasmon lies under 5 eV.", "Between 0.5 and 5 eV, a small sphere of it in water absorbs with its most prominent peak at 4.64 eV, where its cross-section for each volume is 35 μm² per μm³ and ε is 0.86 + 12i for the polarisation that absorbs most. The sphere's plasmon needs ε₁ near −3.5 and a small ε₂.", "From 4.19 eV to 4.53 eV, ε₁ is negative for one polarisation and positive for another, and that is the widest of several such stretches. But to count as hyperbolic it has to be larger in size than ε₂ in both, and no such range is 0.05 eV wide. Within that stretch it comes nearest at 4.36 eV, where ε is −0.58 + 14i across c and 1.3 + 15i along c.", "The remaining notes are on the crystal's structure and ground state.", "Another structure of this formula, one from Alexandria in space group C2/m, lies 8 meV per atom below the crystal."]}, "run_times": {"this_property": ["r²SCAN single point with independent-particle optics (7 atoms, 484 k-points, 242-point k-mesh for the optics, 121 bands, k·p interpolation between the k-points): 2.4 min on 4 vCPUs (Intel Xeon)."]}}